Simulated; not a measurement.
{"formula": "K2SrP4O12", "space_group": "I-4", "property": "point defect", "of": {"defect": "K on Sr's site"}, "method": {"name": "DD-RSH-CAM supercell at one k-point, with the atoms held where r²SCAN left them after a search in PBEsol, and corrected for its size", "program": "VASP 6.6.1, with our DFT code for the band gap and the permittivities, and pydefect 0.10.1 for the correction", "known_error": "This sort of defect wasn't checked systematically, but donors' levels deeper than 0.1 eV were 0.4 eV from measured ones on average, and anion vacancies' 0.2 eV."}, "notes": ["Charges from +3 to −1 were calculated, in a supercell of 76 atoms whose images lie 10.5 Å apart. There, at one k-point, VASP relaxed 13 defect structures with PBEsol, and then, with r²SCAN, the best at each charge that the defect held. A relaxation stops, often at its first step in the second functional, once it is predicted to gain under 4 meV more in the first or 8 meV in the second, and that gain is counted. One that runs out of steps may have up to 50 meV left. The size correction (after Kumagai and Oba) uses a static permittivity of 5.5 to 6.1 by axis.", "Only the nearest neighbours are listed, so longer bonds may be left out.", "In our tests on nine oxides of Zn, Cd or main-group metals, DD-RSH-CAM's gap was always wider than the measured one, by 0.7 eV on average. So this gap may be too wide, and levels may lie nearer one edge or both than is given.", "The remaining notes are on the crystal's structure and ground state.", "The gap in r²SCAN is typically 20 to 30% too narrow, by our tests."], "structure": {"cell": {"a": 7.441, "c": 10.164}, "sites": [["K", "4e", 0, 0, 0.1737], ["Sr", "2c", 0, 0.5, 0.25], ["P", "8g", 0.1586, 0.2193, 0.5338], ["O", "8g", 0.0535, 0.8045, 0.5651], ["O", "8g", 0.1134, 0.6926, 0.0415], ["O", "8g", 0.1887, 0.7521, 0.3369]], "relaxed_in": "r²SCAN", "starting_structure": "a measured one from the Crystallography Open Database"}, "values": {"host_band_gap_eV": 10.71, "stable_charges": [0, -1], "further_charges_may_be_stable": true, "transition_levels": [{"charges": "0/-1", "above_valence_band_eV": 2.81, "below_conduction_band_eV": 7.9}]}, "ground_state": {"method": "r²SCAN", "program": "our DFT code", "energy_above_hull_meV_per_atom": 0, "magnetic_order": "none"}, "notes_on_the_results": {"notes": ["VASP then ran DD-RSH-CAM on three of the defect's structures and on the perfect cell, with the atoms held. Those are the states that were stable in r²SCAN or might become so, and the hybrid hasn't tested any other charge. The valence-band top is the perfect cell's highest level, moved by r²SCAN's step from its k-point to the true top, and the gap of 10.7 eV is DD-RSH-CAM's by our DFT code. DD-RSH-CAM's share of exact exchange falls from 100% at short range to 43% at long range, which is the inverse of the crystal's electronic permittivity, and is half way between at 0.3 Å.", "As the Fermi level rises through the gap, the defect's charge goes from 0 to −1. (0/−1) lies 2.81 eV above the valence-band top and 7.90 eV below the conduction-band bottom. No positive state was found to be stable in the gap (but no starting structure put a second hole into the first one's distortion).", "Counting from the valence-band top, the study from r²SCAN's energies, in HSE06's gap of 7.6 eV, has (0/−1) at 2.03 eV. That puts (0/−1) 5.61 eV below HSE06's conduction-band bottom.", "At a charge of −1, it has 8 O at 2.64 to 2.91 Å, where Sr had 8 O at 2.50 to 2.69 Å. At a charge of 0, with one unpaired electron and 70% of the atoms' spin on one O, it has 7 O at 2.58 to 2.91 Å, where Sr had 8 O at 2.50 to 2.69 Å.", "At a charge of 0, DD-RSH-CAM leaves a force of 2.8 eV/Å, net of any in the perfect cell, on an atom, so that state might gain up to some tenths of an eV by relaxing. The study in r²SCAN traps a hole 2.03 eV from the valence-band top, at a charge of 0. Methods can differ by half an eV or more on such a carrier, even on one structure."]}, "run_times": {"this_property": ["Our DFT code, r²SCAN DFPT permittivity and Born charges with their ground state (19 atoms, 45 k-points): 67 s on 16 vCPUs (AMD EPYC).", "Our DFT code, RPA@r²SCAN dielectric matrix at one q-point with its ground state (19 atoms, 4 k-points, 1,174 empty bands, 150 eV screening cutoff): 48 s on 16 vCPUs (AMD EPYC).", "Our DFT code, DD-RSH-CAM single point (19 atoms, 16 k-points): 18 s on 16 vCPUs (AMD EPYC).", "Our DFT code, DD-RSH-CAM's screened stand-in single point with band energies (19 atoms, 16 k-points, bands at 1 k-point): 22 s on 16 vCPUs (AMD EPYC).", "Our DFT code, r²SCAN single point (19 atoms, 45 k-points): 7 s on 4 vCPUs (Intel Xeon).", "Our DFT code, HSE06 single point with band energies (19 atoms, 16 k-points, bands at 1 k-point): 42 s on 16 vCPUs (Intel Xeon).", "Our DFT code, r²SCAN single point with band energies (19 atoms, 4×4×4 k-mesh, bands at 4 k-points): 13 s on 4 vCPUs (Intel Xeon).", "Our DFT code, r²SCAN DFPT Γ-point phonons, permittivity and Born charges with their ground state (19 atoms, 45 k-points): 7.2 min on 16 vCPUs (Intel Xeon).", "pydefect, finite-size charge corrections, 22 runs: 2 to 4 s each on 4 vCPUs (AMD EPYC), summing to 64 s.", "Its runs, timed or not, include those on the perfect crystal, and the semilocal search for the defect's structures."]}}